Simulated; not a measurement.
{"step": "Ni(CH3N(CH2)CH2CH2N(CH3)CH3)Cl2* → NiCl2* + CH3N(CH2)CH2CH2N(CH3)CH3*", "face": "NiAl(100)", "about": "Part of a network of reactions for the thermal atomic layer deposition of NiAl on itself. The slab was cut from the crystal at rev-vdW-DF2's lattice (a = 2.881 Å), and is 8.6 Å thick, with its lowest 57% of atoms held and Al outermost. In rev-vdW-DF2 its surface energy is 26% above that of the lowest face that was tried, (110), at chemical potentials midway between those of the film's equilibria with its two neighbouring solids. In rev-vdW-DF2's tests of this slab with Cl, CO and an adatom, a finer k-mesh than the energies' moved an energy of adsorption by up to 0.02 eV (1.4%), a wider cell (where the site was the same) by 0.007 eV (0.4%), and more held layers by 0.03 eV (1.9%), where the percentages are of those energies' mean size.", "method": "Plane-wave PAW DFT in our DFT code. rev-vdW-DF2 made the structures and vibrations, from starts that learned potentials proposed, and r²SCAN+rVV10, optB88-vdW and RPBE are single points on those structures. optB88-vdW is close kin to rev-vdW-DF2, so their agreement shows little, and RPBE has no dispersion, so it binds large fragments too weakly. A star marks what is adsorbed. Each fragment is alone in its cell on a clean face, where a film that grows is crowded and rough. Energies are electronic, with no zero-point energy unless they say so. The slab is Al72Ni54, with its lowest 72 atoms held, in a cell of 1.49 nm² by 27.5 Å, with a dipole correction. Its k-mesh is 2×2 shifted for structures and 3×3 shifted for energies, which are extrapolated from a Gaussian smearing of 0.2 eV. Each energy had a search for lower electronic states. rev-vdW-DF2's also tested for a magnet, and the other methods have spin only where it found one. Wavenumbers are with the slab held still, so by the reduced mass the stretch of a bond to one of its atoms is too low, by up to about half where that atom is much the lighter. Reactants and products are each at their lowest found, and apart, from runs that aren't among those timed here. For a metal complex that any cycle doses, a whole silane, H2, O2, O3 and N2O, that is only among the forms in which it lands from the gas. Atoms count as bonded within 1.22 times the sum of their covalent radii plus 0.1 Å, and hollows of different stacking aren't told apart.", "search": "The learned potential PET-MAD began 32 scans, and refined the lowest, which it also tried at 24 other places. Another learned potential climbed from 32 copies of the lowest tops. A second search began from a low pose of Ni(CH3N(CH2)CH2CH2N(CH3)CH3)Cl2* that DFT had relaxed. DFT tried 3 of the lowest paths, and a lower one may exist. Moves between sites and conformers are taken to be faster than the step. One calculator jumped between all these structures, which is the likely cause of any warning on its trajectory's energy.", "known_errors": ["Against 15 barriers of small molecules on Ru, Rh, Ir and NiAl, derived from measurements (three are those of functionals that match molecular beams, one of them RPBE), the mean absolute error was 0.41 eV (46% of the mean size) in rev-vdW-DF2, 0.50 (55%) in r²SCAN+rVV10, 0.35 (39%) in optB88-vdW and 0.16 (18%) in RPBE. On average rev-vdW-DF2 put the 7 from the gas 0.56 eV (77%) too low, the 5 splittings on the surface 0.29 eV (31%) too low and the 3 recombinations 0.28 eV (22%) too high. In rev-vdW-DF2, 29 differences between them of over 0.2 eV (0.87 on average) were 58% off, and 86% had the right sign. So rev-vdW-DF2 missed our pass mark (0.2 eV and 25%, with differences under 50% off and 85% right in sign). RPBE met it. Trends between faces are barely tested. No measured case had a halogen, a precursor or a large ligand, or was on Mo or a silicide.", "In all 26 whole reactions that were checked against tabulated enthalpies (of metal halides, carbonyls and RuO₄), all four methods put the way from the gaseous precursor to the film too far uphill, by a mean 1.6 to 1.9 eV a molecule (47% to 57% of the mean size). Their spread doesn't show this error, and how it's shared among the steps is unknown.", "A random 162 steps were searched again on PET-MAD alone, about three times as hard and from another seed. In rev-vdW-DF2 its top was over 0.1 eV lower (about 14% of a typical barrier) in 24, and that much higher in 11. Only 10 of the lower ones were converged saddles that lead to the products, and those were at most 0.5 eV lower.", "As a test of the program alone, VASP made r²SCAN+rVV10 single points on the same structures for 1099 steps of smaller fragments without spin. Its barriers differed from our DFT code's by a mean 0.004 eV (0.6% of their mean size), and by at most 0.03."], "outcome": "The top is a saddle that was converged on DFT's forces, with a negative curvature along its mode. DFT relaxations from its two sides gave the structures before and after it. Those could stop at 0.05 eV/Å, so either may be a shelf and no true minimum.", "top_above_the_reactants_eV": {"rev-vdW-DF2": 0.82, "r²SCAN+rVV10": 0.93, "optB88-vdW": 0.83, "RPBE": 0.51, "range": "0.42 eV, 54% of their mean size (0.11 eV without RPBE)"}, "reaction_energy_eV": {"rev-vdW-DF2": 0.18, "r²SCAN+rVV10": 0.29, "optB88-vdW": 0.2, "RPBE": 0.11, "range": "0.18 eV, 92% of their mean size (0.11 eV without RPBE)", "signs": "agree"}, "rates": {"about": "By transition-state theory, at kT/h over the highest in free energy of the top and the two sides, with no tunnelling, diffusion or count of equivalent paths. Where two fragments meet, a constant is per site, and is to be multiplied by both coverages. The adsorbate's atoms vibrate harmonically on a rigid slab, with imaginary modes and those under 50 cm⁻¹ raised to that, which understates the entropy of what is loosely bound.", "°C": [200, 300, 400], "forward": {"rev-vdW-DF2_zero_point_change_to_the_top_eV": -0.1, "rev-vdW-DF2_prefactor_over_the_top_at_300_°C_per_s": "3.4e+14", "log10_rate_constant_per_s": {"rev-vdW-DF2": [6.8, 8.2, 9.2], "r²SCAN+rVV10": [5.6, 7.3, 8.4], "optB88-vdW": [6.7, 8.1, 9.2], "RPBE": [10.0, 10.9, 11.5], "range": [4.4, 3.6, 3.1], "range_without_RPBE": [1.2, 0.9, 0.8]}}, "backward": {"rev-vdW-DF2_zero_point_change_to_the_top_eV": -0.06, "rev-vdW-DF2_prefactor_over_the_top_at_300_°C_per_s": "5.0e+14", "log10_rate_constant_per_s": {"rev-vdW-DF2": [8.4, 9.6, 10.4], "r²SCAN+rVV10": [8.5, 9.7, 10.5], "optB88-vdW": [8.7, 9.8, 10.6], "RPBE": [10.9, 11.7, 12.2], "range": [2.5, 2.1, 1.8], "range_without_RPBE": [0.3, 0.2, 0.2]}}}, "in_rev-vdW-DF2": {"apart": {"Ni(CH3N(CH2)CH2CH2N(CH3)CH3)Cl2*": "Ni to 4 Al and 1 Ni; C to 1 Al; N to 1 Al; Cl to 1 Al (×2)", "NiCl2*": "Ni to 4 Al and 1 Ni; Cl to 1 Al (×2)", "CH3N(CH2)CH2CH2N(CH3)CH3*": "C to 1 Al; N to 1 Al (×2)"}, "along_the_path": {"before": {"eV_against_the_top_on_the_structures_mesh": -0.82, "parting_Ni1–N16_Å": 2.19, "bonded": "Ni to 4 Al and 1 Ni; C to 1 Al; N to 1 Al; Cl to 1 Al (×2)"}, "top": {"eV_against_the_top_on_the_structures_mesh": 0.0, "parting_Ni1–N16_Å": 3.78, "bonded": "Ni to 4 Al and 1 Ni; C to 1 Al; N to 1 Al; Cl to 1 Al (×2)"}, "after": {"eV_against_the_top_on_the_structures_mesh": -0.31, "parting_Ni1–N16_Å": 4.09, "bonded": "Ni to 4 Al and 1 Ni; C to 1 Al; N to 1 Al; Cl to 1 Al (×2)"}}, "at_the_top": {"bonds_to_the_slab_Å": {"Ni1–Al(s)": [2.37, 2.39, 2.46, 2.46], "Ni1–Ni(s)": [2.74], "C2–Al(s)": [2.05], "N5–Al(s)": [2.12], "Cl25–Al(s)": [2.29], "Cl26–Al(s)": [2.3]}, "own_bonds_Å": {"C2–N5": 1.53, "N5–C6": 1.49, "N5–C10": 1.5, "C10–C13": 1.52, "C13–N16": 1.43, "N16–C17": 1.44, "N16–C21": 1.45, "Ni1–Cl25": 2.36, "Ni1–Cl26": 2.38}, "bader_charge_e": -3.39, "bader_charges_e": {"Ni1": -1.02, "C2": -0.37, "N5": -1.11, "C6": 0.27, "C10": 0.28, "C13": 0.39, "N16": -1.05, "C17": 0.37, "C21": 0.37, "Cl25": -0.76, "Cl26": -0.76}, "work_function_eV": {"clean": 4.24, "with_it": 3.74}, "d_band_centre_of_the_bonded_atoms_when_clean_eV": -1.97, "largest_move_of_a_slab_atom_Å": 0.17, "wavenumbers_cm-1": "274i 33 59 65 78 80 94 99 107 108 131 144 147 159 161 162 196 201 228 249 265 305 316 326 420 440 467 503 590 604 774 795 834 912 1002 1039 1047 1065 1083 1093 1104 1108 1145 1151 1214 1222 1245 1279 1304 1343 1381 1384 1402 1406 1416 1421 1427 1430 1431 1445 1448 1467 1473 2511 2822 2839 2860 2894 2898 2911 2920 2937 2940 2974 2978 3015 3018 3046", "structure_Å": "Ni1 0.00 0.00 1.31; C2 5.47 -0.36 2.04; H3 4.85 0.50 2.33; H4 6.26 -0.45 2.81; N5 4.59 -1.61 2.13; C6 5.40 -2.70 2.74; H7 5.56 -2.48 3.81; H8 6.38 -2.74 2.25; H9 4.90 -3.67 2.63; C10 3.42 -1.32 3.02; H11 2.85 -0.50 2.55; H12 3.82 -0.95 3.98; C13 2.51 -2.52 3.24; H14 2.21 -2.90 2.21; H15 3.07 -3.36 3.68; N16 1.35 -2.25 4.02; C17 0.43 -3.36 4.14; H18 -0.07 -3.59 3.17; H19 0.96 -4.28 4.46; H20 -0.34 -3.13 4.88; C21 0.96 -0.97 4.57; H22 1.63 -0.17 4.25; H23 -0.06 -0.69 4.26; H24 0.98 -0.99 5.68; Cl25 0.28 2.12 2.31; Cl26 -2.13 -0.30 2.32; Ni(s) -0.08 0.08 -1.43; Al(s) -0.02 2.10 0.04; Al(s) 1.98 0.03 -0.02; Al(s) -2.11 0.00 0.04; Al(s) 0.04 -1.98 0.01; Al(s) 6.12 0.00 0.13; Al(s) 4.08 -2.00 0.11"}}, "notes": ["Whatever has over nine atoms other than H is in a wider cell than the rest. Each energy is taken against its own cell's clean slab."], "run_times": ["a search for a fragment's poses with the learned potential PET-MAD (152 atoms): 1,704 s on 16 vCPUs (Intel Xeon).", "a search for a step's saddles with the learned potential PET-MAD, 2 runs (152 atoms): 3,489 to 4,093 s each on 16 vCPUs (Intel Xeon).", "rev-vdW-DF2 search for a saddle and its ends in our DFT code, with the learned potential PET-MAD choosing the steps, 5 runs (152 atoms): 512 to 6,841 s each on 16 vCPUs (AMD EPYC, Intel Xeon).", "rev-vdW-DF2 relaxation of a slab in our DFT code (126 atoms): 69 s on 16 vCPUs (Intel Xeon).", "rev-vdW-DF2 single point on a slab in our DFT code, with a search for lower electronic states, 3 runs (126 to 152 atoms): 41 to 721 s each on 16 vCPUs (AMD EPYC).", "r²SCAN+rVV10 single point on a slab in our DFT code, with a search for lower electronic states, 2 runs (126 to 152 atoms): 293 to 311 s each on 16 vCPUs (AMD EPYC, Intel Xeon).", "optB88-vdW single point on a slab in our DFT code, with a search for lower electronic states, 2 runs (126 to 152 atoms): 209 to 259 s each on 16 vCPUs (Intel Xeon).", "RPBE single point on a slab in our DFT code, with a search for lower electronic states, 2 runs (126 to 152 atoms): 196 to 205 s each on 16 vCPUs (AMD EPYC, Intel Xeon).", "searches for saddles and their ends with a learned potential, and not DFT (152 atoms): 16 s on one shared H100.", "rev-vdW-DF2 force constants of an adsorbate by finite differences in our DFT code, 5 runs (152 atoms): 850 to 2,943 s each on 16 vCPUs (AMD EPYC, Intel Xeon)."]}